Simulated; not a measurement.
{"formula": "Tl4Sc3PaTe8", "space_group": "R-3m", "property": "orbital make-up of the electronic states", "method": {"name": "r²SCAN+rVV10, with Löwdin's projections of the states", "program": "our DFT code", "known_error": "In our tests on 61 crystals, our DFT code and VASP agreed within 0.05 eV on a centre and 1 point on a share nine times in ten, but another choice of orbitals often changes a share by 10 to 60% of itself, and typically moves a centre by 0.1 eV, or by 0.3 for an early metal's d and 0.7 for a metal's p."}, "notes": ["Our DFT code projects the states on free atoms' orbitals, made orthogonal by Löwdin's method, and our own script averages over energy, so counts and shares are approximate.", "A shell's centre is the mean energy of the middle 80% of its filled states, over all its element's atoms, and its marks are the means around their 10% and 90% points. Its count includes its share of the bonds, so a formally empty shell has one too.", "In reality the 5f states of Pa are much changed by spin–orbit coupling and by correlation, which are left out, so their figures are only a rough guide.", "Densities of states are of both spins, and are converged to about 5%, except beside narrow peaks and in dips. Those at the Fermi level are averaged over about 0.1 eV, so beside a steep edge they take in its tail.", "The rest of the states lies in shells that aren't named, such as most elements' outer s, or in no orbital, as between the atoms. Most metals' empty p shells aren't projected on, so their neighbours' counts and shares take in part of that weight.", "The d shells of Sc and Pa are wide enough to take in part of the neighbours' states, so their weight in the filled states and at the Fermi level can be too high.", "These states are calculated without spin–orbit coupling, which would split Te 5p and Tl 6p.", "The remaining notes are on the crystal's structure and ground state.", "Few compounds of Pa have been made, so a missing competing phase is likelier than usual.", "A partly filled 5f shell has several states in r²SCAN, and a calculation can end in one that is up to 0.1 eV per atom above the lowest, with another gap and another ranking of the magnetic orders. In our tests, r²SCAN's volumes for metals with moments on uranium, plutonium or americium ran from 6% too small to 15% too large.", "The ground state's moments on protactinium are the spins alone, without the orbital moments that spin–orbit coupling brings. The real moments on protactinium, and their order, may be quite different, and in many such metals they vanish.", "DFT can miss strong correlation in the 5f bands of protactinium, so the real states at the Fermi level may be quite different.", "r²SCAN+rVV10 can give a metal moments that are too large, or that the real one lacks, and can choose the wrong order."], "caution": "The crystal's structure or ground state is in some doubt; see the notes after the results.", "structure": {"cell": {"a": 8.532, "c": 24.425}, "sites": [["Tl", "3a", 0, 0, 0], ["Tl", "9e", 0.5, 0, 0], ["Sc", "9d", 0.5, 0, 0.5], ["Pa", "3b", 0, 0, 0.5], ["Te", "6c", 0, 0, 0.2341], ["Te", "18h", 0.1605, 0.8395, 0.0962]], "relaxed_in": "r²SCAN+rVV10", "starting_structure": "a calculated one from the Alexandria database"}, "values": {"filled_shells": {"Tl 6s": {"electrons_per_atom": 1.9, "centre_eV": -6.06, "lower_mark_eV": -7.4, "upper_mark_eV": -2.4}, "Tl 6p": {"electrons_per_atom": 1.1, "centre_eV": null, "lower_mark_eV": null, "upper_mark_eV": -2.6}, "Sc 3d": {"electrons_per_atom": 1.7, "centre_eV": -3.03, "lower_mark_eV": null, "upper_mark_eV": -1.0}, "Pa 6d": {"electrons_per_atom": 2.6, "centre_eV": null, "lower_mark_eV": null, "upper_mark_eV": -2.0}, "Pa 5f": {"electrons_per_atom": 1.9, "centre_eV": -0.91, "lower_mark_eV": -3.2, "upper_mark_eV": -0.1}, "Te 5s": {"electrons_per_atom": 1.7, "centre_eV": -11.84, "lower_mark_eV": -12.7, "upper_mark_eV": -10.2}, "Te 5p": {"electrons_per_atom": 4.5, "centre_eV": -3.35, "lower_mark_eV": -5.3, "upper_mark_eV": -2.1}}, "states_at_the_fermi_level_per_eV_per_atom": 0.22, "mean_states_per_eV_per_atom_in_ranges_from_the_fermi_level": {"−1.5 to 0 eV": 0.12, "−0.3 to 0 eV": 0.36, "0 to 0.3 eV": 0.41, "0 to 1.5 eV": 1.34}, "shares_at_the_fermi_level_percent": {"Sc 3d": 46, "Pa 5f": 26, "Pa 6d": 13, "Te 5p": 6, "Tl 6p": 3, "the rest": 5}, "states_at_the_fermi_level_per_eV_per_atom_of_its_element": {"Tl 6s": 0.003, "Tl 6p": 0.026, "Sc 3d": 0.55, "Pa 6d": 0.46, "Pa 5f": 0.91, "Te 5s": 0.002, "Te 5p": 0.027}}, "ground_state": {"method": "r²SCAN+rVV10", "program": "our DFT code", "energy_above_hull_meV_per_atom": 27, "magnetic_order": "antiferromagnetic", "kind_of_order_is_decided_in_this_method": false}, "notes_on_the_results": {"notes": ["Part of Tl 6p lies far down, among the s bands, which pull its lower mark down to −12.0 eV, and can pull its centre too, which comes out at −5.43 eV, so neither is given as a value.", "Part of Pa 6d lies far down, among the s bands, which pull its lower mark down to −11.6 eV, and can pull its centre too, which comes out at −4.43 eV, so neither is given as a value.", "Part of Sc 3d lies far down, among the s bands, which pull its lower mark down to −7.3 eV, so that isn't given as a value.", "Energies are from the Fermi level, and states are counted down to −12 eV, or −17 for Tl 6s, Tl 6p, Sc 3d, Pa 6d, Te 5s and Te 5p. A shell may have gaps between its marks, so its centre is a mean and needn't be a level. Weight in a distant band can pull a mark far out, and the centre too.", "Within 1.5 eV of the Fermi level the density of states, per eV and atom and averaged over about 0.1 eV, is highest (1.96) at +1.35 eV. Unaveraged, it is under 0.002, as in a gap or a very light band, from about −0.58 to −0.33 eV.", "The remaining notes are on the crystal's structure and ground state.", "The magnetic order is undecided, since the lowest states are too close to rank with confidence.", "A distortion to a lower symmetry strains the crystal by up to 0.4%, which is averaged out in the structure that is given.", "Spin–orbit coupling takes the ground state's density of states at the Fermi level from 0.22 to 0.31 per eV per atom."]}, "run_times": {"this_property": ["Our DFT code, r²SCAN+rVV10 single point with density of states (32 atoms, 75 k-points, 400-point k-mesh for the density of states, spin-polarised): 22 min on 16 vCPUs (Intel Xeon)."]}}